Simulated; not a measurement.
{"formula": "VSe", "space_group": "P6_3/mmc", "property": "Raman spectrum", "method": {"name": "harmonic modes at Γ, from force constants by displacements in r²SCAN, and Raman tensors by perturbation theory in PBEsol, with Placzek's formula for a powder's areas at 532 nm and 300 K, off resonance", "program": "The DFT code, with our own scripts for the modes, their symmetries and their areas", "known_error": "In our tests on 11 magnets with a gap, ten of them with a U, half of 62 measured Raman lines were met within 1.2%, and nine in ten within 3.8%."}, "notes": ["At third order the DFT code takes a magnet only in a GGA without a U, whose gap is usually far too narrow, and the response may then be several times too large. So the lines' areas, the permittivity and any longitudinal frequency are unsettled, and nothing that rests on them counts as a value.", "The magnetic order has less symmetry than the atoms, and the modes are averaged over its domains, so any splitting that it causes is left out.", "Scattering by magnons is left out.", "The remaining notes are on the crystal's structure and ground state.", "A non-collinear magnetic order, of which none was calculated, may be lower.", "r²SCAN can choose the wrong magnetic order, or give one to a crystal that really has none."], "caution": "Some of these results are doubtful; see the notes after them.", "structure": {"cell": {"a": 3.75, "c": 6.049}, "sites": [["V", "2a", 0, 0, 0], ["Se", "2c", "1/3", "2/3", 0.25]], "relaxed_in": "r²SCAN", "starting_structure": "a measured one from the Crystallography Open Database"}, "values": {"lines_allowed_by_symmetry": 1, "strongest_line_cm-1": 173, "strongest_line_percent_of_area": null, "strongest_line_efficiency_1e-9_per_cm_per_sr": null, "total_efficiency_1e-9_per_cm_per_sr": null, "lines": [{"frequency_cm-1": 173, "symmetry": "E2g", "area_percent_of_strongest": null, "kinetic_energy_and_motion": "Se 100%"}], "optical_modes_by_where_symmetry_allows_them": {"Raman": "E2g", "infrared": "A2u + E1u", "neither Raman nor infrared": "B1g + B2u + E2u"}, "mean_electronic_permittivity_in_PBEsol": null}, "ground_state": {"method": "r²SCAN", "program": "dft", "energy_above_hull_meV_per_atom": 0, "magnetic_order": "antiferromagnetic"}, "notes_on_the_results": {"notes": ["By the unsettled areas, the line of largest area, at 173 cm⁻¹ and of symmetry E2g, has an efficiency of 13886 × 10⁻⁹ per cm and steradian.", "The Raman tensors hadn't quite settled with the k-points and the real-space grids. The DFT code bounds their error by 16% of the largest entry, and a strength goes as their square.", "With a least direct gap of only 0.51 eV in PBEsol, the Raman strengths are rough, and in our test a gap of 1.2 eV gave ZnO the wrong strongest line. They grow fast as a gap narrows, so any error in the gap shows in them, and a laser of 2.33 eV that is near the real gap, or above it, gives other strengths, by resonance.", "A separate calculation of its harmonic spectrum, by frozen waves, found no imaginary mode at its own wavevectors.", "The remaining notes are on the crystal's structure and ground state.", "Its volume ends 11% larger than in the measured structure from which it began, which is beyond the usual error.", "In its magnetic order, a distortion strains the crystal by up to 0.9% and shifts atoms by up to 0.08 Å, which is averaged out in the structure that is given.", "Without a U, the gap in r²SCAN of a compound with moments on an open d shell can be several times too narrow."]}, "run_times": {"this_property": ["r²SCAN finite-difference Γ-point phonons with their ground state (16 atoms, 96 k-points, spin-polarised): 3.3 min on 16 vCPUs (AMD EPYC).", "PBEsol single point, 2 runs (16 atoms, spin-polarised): 10 s (36 k-points) and 34 s (150 k-points) on 4 vCPUs (Intel Xeon).", "PBEsol DFPT Raman tensors and χ⁽²⁾ with their ground state (16 atoms, 48 k-points, 8×8×8 k-mesh for the field's response in a reduced basis, spin-polarised): 82 min on 16 vCPUs (AMD EPYC).", "PBEsol single point with band energies, 3 runs (16 atoms, 150 k-points, spin-polarised): from 10 s (bands at 20 k-points) to 31 s (bands at 116 k-points) on 16 vCPUs (AMD EPYC), summing to 55 s.", "Together these used 23 vCPU-hours."]}}